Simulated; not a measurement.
{"film": "amorphous Ga–Zn oxide (Ga:Zn = 1:1)", "defect": "an added H₂ molecule", "series": "H₂ molecules in amorphous Ga–Zn oxide (Ga:Zn = 1:1), from site to site", "method": "Plane-wave PAW DFT in our DFT code, at the one k-point (¼, ¼, ¼) and at the film's own fixed lattice. r²SCAN found the structures, with the middle of a smooth cutoff at 330 eV in the searches and then at 540 eV. HSE06, DD-PBE0 and HISS are single points at those structures, at 510 eV. DD-PBE0 has 1/ε∞ = 0.306 of exact exchange, by the film's calculated ε∞, and HISS is a double range-separated hybrid. An even number of electrons was relaxed without spin, and then tested for a lower magnetic state in r²SCAN, but in the hybrids only at saddles with a narrow gap. \"HSE06, relaxed\" is no single point, but has each structure converged again in HSE06. At each charge DFT relaxed starting structures about the site, and for a full shell that stayed there a learned potential proposed more. The lowest form at the site was taken, which needn't be the lowest in the cell. Where hops were searched, it then settled, step by step, into any lower minimum that it reaches with its electrons kept, either over less than 0.2 eV or, if that minimum is no hop away, by a way no higher than its lowest hop. Values are for the settled form unless they say otherwise. Only intact H₂ was searched, and a split pair may lie lower. Its turning is treated as a harmonic vibration, which is crude in a wide void. A formation energy has the Fermi level at the conduction edge, counts O from ½O₂ and H from ½H₂ at rest, and has Kumagai and Oba's correction for a charge's images. A level (q/q′) is the Fermi level at which those charges tie. Levels are counted from the same method's conduction edge in the perfect cell, with its atoms at rest, so a negative one is in the gap and a positive one in the band. That edge is at Γ, from a 2×2×2 mesh. Electrons that spread over more than a quarter of the atoms are the band's, and give no value. Atoms' shares and charges, lengths and harmonic wavenumbers are r²SCAN's. A free energy adds the ideal gas and three modes for each atom that comes or goes, and no other change in the film's vibrations or edges. To see whether the glass itself had relaxed, each full shell's form was undone, with any missing O put back in the best of up to 25 holes. A form one hop away wasn't, and may include such a gain. It's the end of one of the lowest few hops, and others may end lower. In, Ga and Zn count as bonded to O within 2.65, 2.35 and 2.5 Å, and to H within 2.45, 2.2 and 2.25. A bond to O is broken or made if it passes that by 0.15 Å on both sides. Coordinates are in Å from the O, the vacant site, the H or the middle of two H.", "film's_making": "The film is modelled by 8 cubic, periodic and stoichiometric cells of 162 atoms, with no surface and no hydrogen of their own. A learned potential cooled each from a melt, at 10 K/ps from 1,900 to 700 K, at no pressure. r²SCAN relaxed the cells to zero pressure, though a cube keeps a shear stress of about 1 GPa, and aged them: it put a vacancy (neutral, and +2) or a proton at each O, or a hydride beside each metal atom, relaxed, undid that and relaxed again, and kept any form that was over 0.04 eV lower with no O–O or metal–metal bond. A wider search can still find lower ones. A sputtered or ALD film isn't made so, and its structure may differ.", "known_errors": "At 34 sites r²SCAN's search was repeated with twice the effort and another seed. Of their 60 forms, 49 kept their energy within 0.05 eV. Seven came out lower, by up to 0.4 eV (about 30% of r²SCAN's gap), and four higher, by up to 0.75. Forms in five compositions were relaxed again in cells eight times as large, in r²SCAN at the lower cutoff and with no new search. Some bare vacancies then gave their electrons to the band, and fell by 0.4 to 1.5 eV (30% of r²SCAN's gap or more), so the small cell can hold forms that a film wouldn't. They were all three neutral ones whose filled level lay within 0.3 eV of the conduction edge, three of 13 from there to 0.7, and seven of nine at +1 within 0.6, but none of 13 deeper forms. With electrons kept at the defect, 39 levels moved by 0.05 eV (root mean square; 4% of that gap), and 81 formation energies by 0.06, but 20 others, in which more than five atoms move over 0.5 Å, by 0.18 (15%). At the same structures, 16 r²SCAN levels differed in VASP by 0.04 eV, and 40 formation energies by 0.07 (root mean squares; 3 and 5% of the gap). From each method's conduction edge, 29 levels lay on average 0.57 eV higher in r²SCAN than in the RPA with G₀W₀'s edge, and 0.40 higher in HSE06 (19 and 14% of G₀W₀'s gap). DD-PBE0's and HISS's differed from the RPA's by 2 and 5% of it (root mean squares), though their gaps are 17% wider.", "lab_check": "We found no measured energy of H₂ in such a film, so that is unchecked. In crystalline ZnO, r²SCAN's harmonic H–H stretch was 1.4% under the one that measured lines imply.", "cell": {"atoms": "Ga36 Zn36 O90", "side_Å": 12.69, "film's_density_g/cm³": 5.17}, "site": "cell 7, site 116, an O that was chosen beside its cell's widest void", "cell's_gap_eV": {"r²SCAN": 1.85, "HSE06": 3.09, "DD-PBE0": 4.35, "HISS": 3.98, "HSE06, relaxed": 3.12}, "charges": [{"charge": "0", "starting_structures": "33, of which 2 went to another place or bonding", "hydrogen_is": "H₂", "hydrogen": [{"nearest_O_Å": 2.47, "other_H_Å": 0.748, "Bader_charge_e": -0.01}, {"nearest_O_Å": 2.546, "other_H_Å": 0.748, "Bader_charge_e": 0.01}], "from_the_chosen_site_Å": 2.69, "film's_change": {"furthest_move": "O by 0.05 Å"}, "atoms_within_3.5_Å_xyz": "H -0.11 0.22 0.28; H 0.11 -0.22 -0.28; Zn 1.93 1.32 0.32; O -0.20 -0.01 2.74; O -2.34 -1.30 0.69; O -1.30 -1.28 -2.12; O 0.74 2.74 -0.63; Zn 0.65 1.67 -2.33; O 2.37 0.83 -1.53; O 2.62 -0.08 1.44; Ga -1.42 -1.33 2.27; O -1.36 1.72 -2.25; O 0.48 -2.46 1.94; Zn 1.53 -0.91 2.76; Zn -2.04 -2.54 -0.83; Ga -2.28 0.18 -2.56", "H's_wavenumbers_cm⁻¹": [4312, 534, 417, 322, 181, 146], "formation_energy_eV": {"r²SCAN": 0.05, "HSE06": 0.17, "DD-PBE0": 0.15, "HISS": 0.11, "HSE06, relaxed": 0.17}, "a_lower_form_one_hop_away": {"hop": "from H₂ to one H on metal and a hydroxyl", "barrier_in_r²SCAN_eV": 0.34, "formation_energy_eV": {"r²SCAN": -0.17, "HSE06": -0.12, "DD-PBE0": -0.18, "HISS": -0.24, "HSE06, relaxed": -0.12}}, "to_add_for_a_free_energy_eV": {"for its H, against 0.05 bar of H₂": {"100 °C": 0.53, "250 °C": 0.72, "400 °C": 0.9}}}], "note_on_the_runs": "A run of rough relaxations has up to four, with the time of all and the steps of the longest.", "run_times": ["rough r²SCAN relaxations of a search, in our DFT code, 10 runs (162 to 164 atoms): 73 to 3,322 s each on 4 vCPUs (AMD EPYC, Intel Xeon).", "relaxations with a learned potential, and not DFT (164 atoms): 4 s on one shared H100.", "r²SCAN relaxation and single point, in our DFT code (164 atoms): 334 s on 8 vCPUs (Intel Xeon).", "single points in HSE06, DD-PBE0, HISS, with the search for lower states, in our DFT code (164 atoms): 40 s on one H100.", "HSE06 relaxation and single point, in our DFT code (164 atoms): 26 s on one H100.", "r²SCAN force constants by finite differences, in our DFT code (164 atoms): 625 s on 8 vCPUs (Intel Xeon).", "the molecule H₂ in each method, in our DFT code (2 atoms): 50 s on one H200.", "rough r²SCAN relaxations of a search, in our DFT code (162 atoms): 8 s on one H200.", "r²SCAN relaxation and single point, in our DFT code (162 atoms): 11 s on one H200.", "single points in HSE06, DD-PBE0, HISS, with the search for lower states, in our DFT code (162 atoms): 34 s on one H200.", "HSE06 relaxation and single point, in our DFT code (162 atoms): 17 s on one H200.", "single points in r²SCAN, HSE06, DD-PBE0, HISS, with the search for lower states, in our DFT code (162 atoms): 113 s on one H200.", "single points in HSE06, with the search for lower states, in our DFT code (162 atoms): 30 s on one H200."]}